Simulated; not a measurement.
{"formula": "Ca2ScAlS5", "space_group": "Cmc2_1", "property": "elastic stiffness", "method": {"name": "r²SCAN, from the stresses under strains of about 1% with the atoms relaxed, at 0 K", "program": "dft", "known_error": "In our tests of r²SCAN on semiconductors and insulators without moments, the bulk modulus was typically 6% from the measured one (167 crystals), and the shear modulus 4%, mostly too high (57)."}, "notes": ["The constants are the independent ones, in Voigt's notation, with x along a and y in the plane of a and b.", "The first three moduli are a polycrystal's, as Hill's means of Reuss's and Voigt's bounds, and they give the sound speeds and the Debye temperature. The hydrostatic bulk modulus is a single crystal's, in the limit of zero pressure. The minimum conductivity is Cahill's estimate of what vibrations alone would carry in the same solid fully disordered, at high temperature, and isn't the crystal's.", "An elastically stable crystal can still have unstable vibrations.", "The remaining notes are on the crystal's structure and ground state.", "The gap in r²SCAN is typically 20 to 30% too narrow, by our tests."], "structure": {"cell": {"a": 3.767, "b": 16.714, "c": 12.063}, "sites": [["Ca", "4a", 0, 0.1108, 0], ["Ca", "4a", 0, 0.131, 0.3512], ["Sc", "4a", 0, 0.2111, 0.6424], ["Al", "4a", 0, 0.4412, 0.2402], ["S", "4a", 0, 0.0476, 0.6347], ["S", "4a", 0, 0.2879, 0.9995], ["S", "4a", 0, 0.311, 0.2926], ["S", "4a", 0, 0.3583, 0.6694], ["S", "4a", 0, 0.4973, 0.9006]], "relaxed_in": "r²SCAN", "starting_structure": "a calculated one from the Alexandria database"}, "values": {"bulk_modulus_GPa": 50.9, "shear_modulus_GPa": 30.0, "young_modulus_GPa": 75.2, "poisson_ratio": 0.25, "elastically_stable": true, "elastic_constants_GPa": {"C11": 133, "C12": 31.0, "C13": 22.1, "C22": 87.2, "C23": 44.7, "C33": 60.5, "C44": 30.6, "C55": 35.7, "C66": 36.1}, "density_g_per_cm3": 2.73, "hydrostatic_bulk_modulus_GPa": 49.0, "bulk_modulus_bounds_GPa": [49.0, 52.9], "shear_modulus_bounds_GPa": [27.3, 32.7], "universal_anisotropy_index": 1.1, "bulk_over_shear_modulus": 1.7, "young_moduli_along_x_y_z_GPa": [121, 52.4, 37.3], "linear_compressibilities_along_x_y_z_per_TPa": [4.67, 3.55, 12.2], "longitudinal_sound_speed_km_per_s": 5.77, "transverse_sound_speed_km_per_s": 3.31, "mean_sound_speed_km_per_s": 3.68, "debye_temperature_K": 396, "minimum_lattice_thermal_conductivity_W_per_m_K": 0.9}, "ground_state": {"method": "r²SCAN", "program": "dft", "energy_above_hull_meV_per_atom": 28, "magnetic_order": "none"}, "run_times": {"this_property": ["r²SCAN relaxation in a fixed cell for the elastic constants, 7 runs (18 atoms, 81 k-points): from 18 s (3 steps) to 45 s (6 steps) on 16 vCPUs (AMD EPYC), summing to 4.1 min."]}}